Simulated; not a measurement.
{"formula": "SrCaSn", "space_group": "Pnma", "property": "point defect", "of": {"defect": "Sr vacancy"}, "method": {"name": "r²SCAN supercell at one k-point, searched from several starting structures in PBEsol, corrected for its size, and set against HSE06's band edges", "program": "VASP 6.6.1, with our DFT code for the band edges and the permittivity, and pydefect 0.10.1 for the correction"}, "notes": ["Charges from +2 to −2 were calculated, in a supercell of 48 atoms whose images lie 12.8 Å apart. There, at one mean-value k-point, away from Γ, VASP relaxed 17 defect structures with PBEsol, and then, with r²SCAN, the best at each charge that the defect held. A relaxation stops, often at its first step in the second functional, once it is predicted to gain under 4 meV more in the first or 8 meV in the second, and that gain is counted. One that runs out of steps may have up to 50 meV left. The size correction (after Kumagai and Oba) uses a static permittivity of 22 to 23 by axis.", "At a charge of 0 or above, the vacancy's holes can bond the anions around it in many ways. So further starting structures brought those anions together, or moved one towards the empty site. The most promising new structures, if any, were also relaxed in r²SCAN, and count where it finds them clearly lower. A still lower one isn't ruled out.", "Only the nearest neighbours are listed, so longer bonds may be left out."], "caution": "Some of these results are doubtful; see the notes after them.", "structure": {"cell": {"a": 8.455, "b": 5.17, "c": 9.609}, "sites": [["Sr", "4c", 0.0211, 0.25, 0.1821], ["Ca", "4c", 0.1488, 0.25, 0.5714], ["Sn", "4c", 0.2652, 0.25, 0.8916]], "relaxed_in": "r²SCAN", "starting_structure": "a measured one from the Crystallography Open Database"}, "values": {"host_band_gap_eV": 0.67, "stable_charges": [0, -1, -2], "transition_levels": [{"charges": "0/-1", "above_valence_band_eV": 0.01, "below_conduction_band_eV": 0.66, "kind": "shallow acceptor"}, {"charges": "-1/-2", "above_valence_band_eV": 0.05, "below_conduction_band_eV": 0.62, "kind": "shallow acceptor"}], "formation_energy_with_fermi_level_at_valence_band_top_eV": {"+2": 2.71, "0": 2.14, "-1": 2.15, "-2": 2.2}, "formation_energy_with_fermi_level_in_mid_gap_eV": 1.53, "growth_for_these_energies": {"favours_the_defect": "most", "chemical_potentials_from_elements_at_0_K_eV": {"Sr": -0.93}, "in_equilibrium_with": ["solid CaSn from the Materials Project"]}, "opposite_growth": {"chemical_potentials_from_elements_at_0_K_eV": {"Sr": 0.0}, "in_equilibrium_with": ["elemental Sr"], "adds_to_formation_energy_eV": 0.92}}, "ground_state": {"method": "r²SCAN", "program": "our DFT code", "energy_above_hull_meV_per_atom": 0, "magnetic_order": "none"}, "notes_on_the_results": {"notes": ["Aligned by the mean electrostatic potential, HSE06's valence-band top lies 0.08 eV below r²SCAN's, and its conduction-band bottom 0.01 eV below r²SCAN's, whose gap is 0.59 eV with the supercell's settings. These values leave out spin–orbit coupling, which narrows the ground state's gap by 0.04 eV. Unless it is said below, a deep level stays put while those edges move, so its depth changes by that edge's shift.", "The level (0/−1) is shallow: no deeper state of its hole was found by a search that began in PBEsol, and a hydrogen-like model with a calculated band mass of 0.45 free-electron masses binds it by roughly 0.012 eV. The level (−1/−2) is shallow: no deeper state of its hole was found by a search that began in PBEsol, and a hydrogen-like model with a calculated band mass of 0.45 free-electron masses binds it by roughly 0.047 eV.", "At a charge of −2, its 5 nearest Sn (at first 3.47 to 3.74 Å away) move about 0.2 Å outwards, and its 6 nearest Ca (at first 3.79 to 3.98 Å away) move by 0.1 to 0.3 Å inwards.", "At a charge of +2 it or the atoms near it can rearrange, but the best such structure that was found misses being stable by 0.58 eV where it comes nearest: one Sn atom nearby moves 4.0 Å, into the empty site, and then has 3 Sn at 3.19 to 3.42 Å and 3 Ca at 3.57 to 3.65 Å.", "With the Fermi level at the valence-band top, the formation energy is 2.56 eV at a charge of +1. By these runs that charge is never stable, and in a larger cell the defect may not keep it.", "The remaining notes are on the crystal's structure and ground state.", "At its size, the gap in r²SCAN is typically 20 to 40% too narrow, by our tests, and can be under half the real one."], "on_the_method": {"known_error": "This sort of defect wasn't checked systematically, but donors' levels deeper than 0.1 eV were 0.4 eV from measured ones on average, and anion vacancies' 0.6 eV; formation energies were 0.5 eV off for Schottky and Frenkel pairs, nearly all in halides, and a like calculation of neutral oxygen vacancies was 0.8 eV off."}}, "run_times": {"this_property": ["Our DFT code, r²SCAN single point, 2 runs (12 atoms): 11 s (24 k-points) and 19 s (90 k-points) on 4 vCPUs (AMD EPYC).", "Our DFT code, HSE06 single point with band energies (12 atoms, 54 k-points, bands at 4 k-points): 2.5 min on 32 vCPUs (AMD EPYC).", "Our DFT code, r²SCAN single point with band energies (12 atoms, 54 k-points, bands at 4 k-points): 13 s on 4 vCPUs (AMD EPYC).", "Our DFT code, r²SCAN DFPT Γ-point phonons, permittivity and Born charges with their ground state (12 atoms, 90 k-points, further k-points of its own for the field's response): 2.3 min on 16 vCPUs (AMD EPYC).", "pydefect, finite-size charge corrections, 14 runs: 2 to 3 s each on 4 vCPUs (AMD EPYC), summing to 32 s.", "Its runs, timed or not, include those on the perfect crystal, and any on an element, but not those behind its hull of competing phases."]}}